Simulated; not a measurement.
{"formula": "Ca3MgTe4", "space_group": "P4/mmm", "property": "infrared spectrum", "method": {"name": "r²SCAN+rVV10, from the harmonic vibrations at Γ and the Born charges, with the response to a field in r²SCAN", "program": "dft", "known_error": "In our tests of r²SCAN on 200 measured infrared and Raman lines of 41 crystals, half of the frequencies were within 1.6% and nine in ten within 7%, soft ones worst, but no intensity was compared with a measurement."}, "notes": ["By symmetry, the optical modes are 2A1g + 2Eg, seen in Raman spectra alone; and 5A2u + 5Eu, seen in infrared spectra alone.", "Only a few kinds of bond are examined in naming a mode's motion, so it may also stretch others.", "The lines are at their harmonic, transverse frequencies. Stability away from Γ wasn't calculated. Intensities are areas, averaged over directions and for a mole of the formula as it's written. A relative one has the largest as 100, and is null where symmetry forbids the line. Brackets give the direction of the field that is absorbed. Only the main shares of the kinetic energy are given.", "The values leave out spin–orbit coupling.", "The remaining notes are on the crystal's structure and ground state.", "The gap in r²SCAN+rVV10 is typically 20 to 30% too narrow, by our tests.", "With spin–orbit coupling a gap in r²SCAN+rVV10 is usually too narrow, so it needn't be nearer the real one than the gap without."], "caution": "Some of these results are doubtful; see the notes after them.", "structure": {"cell": {"a": 4.432, "c": 12.46}, "sites": [["Ca", "1a", 0, 0, 0], ["Ca", "2h", 0.5, 0.5, 0.2533], ["Mg", "1b", 0, 0, 0.5], ["Te", "1c", 0.5, 0.5, 0], ["Te", "1d", 0.5, 0.5, 0.5], ["Te", "2g", 0, 0, 0.259]], "relaxed_in": "r²SCAN+rVV10", "starting_structure": "a calculated one from the Alexandria database"}, "values": {"infrared_active_lines": 10, "strongest_line_cm-1": 178, "its_intensity_km_per_mol": 1013, "total_intensity_km_per_mol": 2675, "highest_polar_longitudinal_frequency_cm-1": 242, "lines": [{"frequency_cm-1": 28, "symmetry": "Eu (⊥ c)", "relative_intensity": 67, "raman_active": false, "kinetic_energy": "Mg 95%", "motion": "stretches Mg–Te"}, {"frequency_cm-1": 44, "symmetry": "Eg", "relative_intensity": null, "raman_active": true, "kinetic_energy": "Te 76%, Ca 24%"}, {"frequency_cm-1": 48, "symmetry": "Eu (⊥ c)", "relative_intensity": 1, "raman_active": false, "kinetic_energy": "Te 85%"}, {"frequency_cm-1": 58, "symmetry": "Eu (⊥ c)", "relative_intensity": 10, "raman_active": false, "kinetic_energy": "Te 86%"}, {"frequency_cm-1": 80, "symmetry": "A2u (∥ c)", "relative_intensity": 0, "raman_active": false, "kinetic_energy": "Te 78%, Ca 18%"}, {"frequency_cm-1": 96, "symmetry": "A1g", "relative_intensity": null, "raman_active": true, "kinetic_energy": "Te 96%"}, {"frequency_cm-1": 111, "symmetry": "A2u (∥ c)", "relative_intensity": 0, "raman_active": false, "kinetic_energy": "Te 89%"}, {"frequency_cm-1": 144, "symmetry": "A2u (∥ c)", "relative_intensity": 52, "raman_active": false, "kinetic_energy": "Ca 67%, Te 19%", "motion": "stretches Ca–Te"}, {"frequency_cm-1": 178, "symmetry": "Eu (⊥ c)", "relative_intensity": 100, "raman_active": false, "kinetic_energy": "Ca 75%, Te 25%", "motion": "stretches Ca–Te"}, {"frequency_cm-1": 180, "symmetry": "Eg", "relative_intensity": null, "raman_active": true, "kinetic_energy": "Ca 76%, Te 24%", "motion": "stretches Ca–Te"}, {"frequency_cm-1": 181, "symmetry": "Eu (⊥ c)", "relative_intensity": 0, "raman_active": false, "kinetic_energy": "Ca 78%, Te 22%", "motion": "stretches Ca–Te"}, {"frequency_cm-1": 186, "symmetry": "A2u (∥ c)", "relative_intensity": 0, "raman_active": false, "kinetic_energy": "Mg 67%, Ca 24%", "motion": "stretches Mg–Te"}, {"frequency_cm-1": 194, "symmetry": "A1g", "relative_intensity": null, "raman_active": true, "kinetic_energy": "Ca 96%", "motion": "stretches Ca–Te"}, {"frequency_cm-1": 197, "symmetry": "A2u (∥ c)", "relative_intensity": 32, "raman_active": false, "kinetic_energy": "Ca 66%, Te 26%", "motion": "stretches Ca–Te"}]}, "ground_state": {"method": "r²SCAN+rVV10", "program": "dft", "energy_above_hull_meV_per_atom": 36, "magnetic_order": "none"}, "notes_on_the_results": {"notes": ["The Born charges, as means over directions and each element's atoms, are 2.35 for Ca, 2.75 for Mg and −2.45 for Te.", "The polar mode at 28 cm⁻¹ is so soft that a small error in the forces would move it far."]}, "run_times": {"this_property": ["r²SCAN+rVV10 finite-difference Γ-point phonons with their ground state (8 atoms, 72 k-points): 86 s on 16 vCPUs (Intel Xeon).", "r²SCAN DFPT permittivity and Born charges with their ground state (8 atoms, 72 k-points, 200-point k-mesh for the density and further k-points of its own for the field's response): 27 s on 16 vCPUs (AMD EPYC).", "Together these used 30 vCPU-minutes."]}}